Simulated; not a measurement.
{"formula": "C4H10AuO2PSe2", "space_group": "Iba2", "property": "refractive index and optical absorption", "method": {"name": "r²SCAN+rVV10 by independent particles, moved to HSE06's gap, without excitons, local fields, phonons or spin–orbit coupling", "program": "dft", "known_error": "In our tests on 54 crystals with direct gaps over 1.2 eV, it missed the refractive index measured below the gap by 3% on average, while Abbe numbers were about a quarter too high, and absorption near the edge was often only half the measured."}, "notes": ["Local fields would lower the index and the absorption most for light polarised perpendicular to its chains. If p, d or f levels of Au form a band edge, spin–orbit coupling mixes them, which can shrink the spread between polarisations.", "The onsets share the error of HSE06's gap. In our tests on 150 semiconductors to which it gave 1 to 4 eV, HSE06 missed the measured gap by 0.3 eV on average, and was up to about 1 eV too narrow in ionic ones.", "Coordinates of k are in the reciprocal axes of the conventional cell.", "The remaining notes are on the crystal's structure and ground state.", "In our tests on compounds of Rh, Ir, Pd, Pt or Au with oxygen or a halogen, the gap in r²SCAN+rVV10 was typically 30 to 50% narrower than HSE06's, which may itself be too wide.", "With spin–orbit coupling a gap in r²SCAN+rVV10 is usually too narrow, so it needn't be nearer the real one than the gap without."], "caution": "Some of these results are doubtful; see the notes after them.", "structure": {"cell": {"a": 8.687, "b": 18.321, "c": 11.77}, "sites": [["Au", "4a", 0, 0, -0.0004], ["Au", "4a", 0, 0, 0.2485], ["H", "8c", -0.0048, 0.3895, 0.2913], ["H", "8c", 0.0019, 0.2186, 0.5831], ["H", "8c", 0.0122, 0.1508, 0.9753], ["H", "8c", 0.0638, 0.274, 0.3986], ["H", "8c", 0.0585, 0.4481, 0.1799], ["H", "8c", 0.1127, 0.3103, 0.9475], ["H", "8c", 0.1115, 0.2428, 0.8388], ["H", "8c", 0.1847, 0.2942, 0.219], ["H", "8c", 0.2528, 0.3592, 0.1186], ["H", "8c", 0.224, 0.1241, 0.7655], ["C", "8c", 0.047, 0.3913, 0.2069], ["C", "8c", 0.06, 0.2024, 0.0065], ["C", "8c", 0.056, 0.2609, 0.917], ["C", "8c", 0.1991, 0.3524, 0.2018], ["P", "8c", 0.2266, 0.3799, 0.6049], ["O", "8c", 0.0562, 0.3538, 0.6283], ["O", "8c", 0.2204, 0.1907, 0.0376], ["Se", "8c", 0.1494, 0.1116, 0.2657], ["Se", "8c", 0.2237, 0.4752, 0.4935]], "relaxed_in": "r²SCAN+rVV10", "starting_structure": "a measured one from the Crystallography Open Database"}, "values": {"refractive_index_at_long_wavelengths": 2.0, "electronic_permittivity": 4.01, "refractive_index_at_589_nm": 2.15, "refractive_index_at_589_nm_by_polarisation": {"along a": 2.01, "along b": 1.97, "along c": 2.44}, "birefringence_at_long_wavelengths": 0.233, "birefringence_at_589_nm": 0.471, "abbe_number": null, "onset_of_direct_absorption_at_1_per_μm_eV": 2.51, "onset_above_band_gap_eV": 0.0, "onset_of_direct_absorption_at_10_per_μm_eV": 2.58, "direct_absorption_at_589_nm_per_μm": 0, "efficiency_of_an_ideal_solar_cell_0.5_μm_thick_by_direct_absorption_percent": 12.3}, "ground_state": {"method": "r²SCAN+rVV10", "program": "dft", "energy_above_hull_meV_per_atom": 108, "magnetic_order": "none"}, "notes_on_the_results": {"notes": ["Every transition is moved up by 0.61 eV, which makes the least direct gap 2.51 eV, as in HSE06. That is also its band gap.", "The transition across r²SCAN+rVV10's least direct gap, at the zone-boundary point k = (0.5, 0.5, 0), is allowed: its Kane energy 2|p|²/m is 1.38 eV, as a mean over polarisations (0.00 along a, 0.00 along b and 4.1 along c).", "Some polarisation reaches 1 per μm at 2.51 eV, and at 3.97 eV all of them do, a spread of 1.45 eV. By axis, it is first reached at 3.76 eV along a, 3.88 eV along b and 2.51 eV along c.", "Up to 10 eV, the mean ε₂, smoothed by 0.1 eV, has 5 peaks, of which the lowest in energy and the most prominent are 1.7 at 2.7 eV, 1.3 at 4.0 eV, 5.6 at 5.9 eV and 2.8 at 9.4 eV.", "The mean index rises by 0.3506 from 656 to 486 nm, for an Abbe number of 3.3, which doesn't count, since the crystal absorbs at or near those wavelengths.", "Sunlight (AM1.5G) offers 6.1 mA/cm² above the band gap of 2.51 eV, of which a film 500 nm thick on a mirror, with no reflection at its front, absorbs 6.0. With only the radiative loss of a perfect absorber with that gap, a film's efficiency would be 12.3%.", "Spin–orbit coupling, which is left out, narrows the least direct gap by 0.15 eV, and may move the onsets by as much.", "The remaining notes are on the crystal's structure and ground state.", "Its volume ends 7% smaller than in the measured structure from which it began. The calculation leaves out thermal and zero-point expansion.", "The ground state's band edges weren't searched for again with spin–orbit coupling, so its gap with that may be too wide."]}, "run_times": {"this_property": ["HSE06 single point with band energies (80 atoms, 9 k-points, bands at 5 k-points): 72 s on 32 vCPUs (AMD EPYC).", "r²SCAN+rVV10 single point with independent-particle optics (80 atoms, 24 k-points, 12-point k-mesh for the optics, 400 bands, k·p interpolation between the k-points): 81 s on 16 vCPUs (AMD EPYC).", "r²SCAN+rVV10 single point with independent-particle optics (80 atoms, 24 k-points, 1 k-point for the optics, 107 empty bands): 70 s on 16 vCPUs (AMD EPYC).", "Together these used 79 vCPU-minutes."]}}